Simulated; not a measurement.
{"film": "amorphous Ga–Zn oxide (Ga:Zn = 1:1)", "defect": "an oxygen vacancy", "method": "Plane-wave PAW DFT in VASP 6.6.1, with the potentials In_d, Ga_d_GW, Zn, O and H, at 450 eV, in a periodic amorphous cell of about 72 metal atoms, made self-consistent at the one k-point (¼, ¼, ¼). Each run begins with a rough one in PBEsol, which in a charged cell gives a BRMIX warning, as it starts from neutral atoms. Every run is a single point at a structure that r²SCAN relaxed in our DFT code, in a cell that a learned potential had quenched. A defect's structure is a minimum from a search about one site. It needn't be the lowest there, nor its charge the stable one. The cell has one defect for about 100 O, and a uniform background cancels any charge. Its O are matched to the perfect film's by the least movement, which also names any vacant site, and a distance from the defect is from the nearest of that site and its H. The O K edge is the absorption of X-rays by one O's 1s electron, in the dipole approximation, as the mean of three polarisations. The cell is made self-consistent, without spin, with a whole 1s electron or half of one taken from that O and from the cell, in the meta-GGA r²SCAN or LAK. With that density held, the empty levels are found at four special k-points. A line's energy is its level, plus the cost in total energy of the whole hole in the same functional, plus one constant for each method, which puts crystalline ZnO's highest peak at 537.6 eV, the median of seven published spectra, which span 1.1 eV. Lines are Gaussians, 1 eV wide at half height, and there are no vibrations or excitations of a second electron. Everything is for 528 to 548 eV. The edge is where the cross-section first reaches 0.25 Mb, the mean energy is weighted by it, and a peak is a maximum that stands out by 3% of the highest. An initial-state shift is the depth of r²SCAN's 1s level with no hole, less the mean in the perfect cell. For that, the levels of the half of the atoms that lie furthest from the defect are aligned with the perfect cell's. The O is the hydroxyl's, or at a vacancy the one within 4 Å whose level the vacancy changes most, up or down. It's compared with the O at the same site of the perfect film. A film's spectrum would be the mean over all its O. The initial-state shifts aren't corrected for the charged defect's periodic images or background. In, Ga and Zn count as bonded to O within 2.65, 2.35 and 2.5 Å, and to H within 2.45, 2.2 and 2.25, and H to O within 1.3.", "film's_making": "The film is modelled by 8 cubic, periodic and stoichiometric cells of 162 atoms, with no surface and no hydrogen of their own. A learned potential cooled each from a melt, at 10 K/ps from 1,900 to 700 K, at no pressure. r²SCAN relaxed the cells to zero pressure, though a cube keeps a shear stress of about 1 GPa, and aged them: it put a vacancy (neutral, and +2) or a proton at each O, or a hydride beside each metal atom, relaxed, undid that and relaxed again, and kept any form that was over 0.04 eV lower with no O–O or metal–metal bond. A wider search can still find lower ones. A sputtered or ALD film isn't made so, and its structure may differ.", "known_errors": "At three sites in r²SCAN with a whole hole, a 3×3×3 mesh in place of the four k-points changed the cross-section by 1% on average, and moved the edge and peaks by at most 0.1 eV, though a faint peak can come or go. No larger cell was tried, and no second code has repeated a spectrum.", "lab_check": "Six measured peaks of crystalline β-Ga₂O₃, In₂O₃ and Mg(OH)₂ were compared with our nearest ones. On the scale that we had fixed beforehand, from the highest peaks of ZnO and MgO, r²SCAN's with a whole hole were 1.0 eV off on average, or 30% of the peaks' spacing, which misses our bar of 15%. That matched different peaks of MgO, so after seeing the spectra we set the scale here on ZnO alone. On it the miss is 0.5 eV (15%) with a whole hole in either functional, which is no fresh test. Half a hole does as well on the oxides, but gives no separate first peak in the hydroxide. The heights weren't checked, and we found no measured spectrum of a film like these or of a defect.", "series": "O K edges: oxygen vacancies in amorphous Ga–Zn oxide (Ga:Zn = 1:1)", "cell": {"name": "cell 7, site 87, from a later search", "atoms_with_no_defect": "Ga36 Zn36 O90", "side_Å": 12.69, "film's_density_g/cm³": 5.17}, "charge": "+2", "metals_about_the_vacant_site_in_the_perfect_film": "Ga2Zn", "atoms_within_4_Å_of_the_defect_or_described_below,_by_their_numbers_in_this_cell,_xyz_in_Å": "the vacant site: 0.00 0.00 0.00; Ga 17: 1.48 0.22 -0.98; O 142: 1.45 -1.35 -0.04; O 104: -0.14 0.76 -1.96; O 99: 1.86 1.44 0.31; Zn 51: 0.31 2.11 1.32; Ga 27: 0.06 -2.55 -0.09; O 158: -1.38 -1.85 -1.16; Ga 4: -1.66 -0.24 -2.10; O 87: -0.27 3.10 -0.25; O 115: -1.09 1.63 2.53; O 117: -3.02 0.26 -1.06; Ga 22: -0.29 2.69 -1.98; O 119: 2.51 0.41 -2.46; Zn 50: -3.28 -1.44 -0.23; O 80: -0.29 -3.33 1.49; Zn 53: 3.11 -1.56 1.21; Ga 32: -0.44 0.45 3.83; O 137: -0.39 -1.34 3.73", "about_this_form": ["A wider search in r²SCAN has since found a lower form at this site and charge.", "The film doesn't go back once this defect is undone, so its changes include a lasting rearrangement."], "O": "atom 104", "is": "the most changed O within 4 Å", "neighbours_(and_how_many_O_each_metal_has)": "Ga at 1.83 Å (4 O), Ga at 1.93 Å (4 O), Ga at 1.97 Å (4 O)", "from_the_defect_Å": 2.11, "in_the_perfect_film": "Ga at 1.83 Å (4 O), Ga at 1.88 Å (4 O), Ga at 2.11 Å (5 O)", "moved_from_there_Å": 0.82, "initial-state_shift_in_r²SCAN_eV": 1.13, "of_which_the_change_from_the_perfect_film_eV": 0.82, "absorption_in_the_perfect_film": {"cross-section_in_Mb_at_every_0.5_eV_from_528_eV": {"r²SCAN, whole hole": "0.00 0.00 0.00 0.00 0.00 0.00 0.01 0.04 0.12 0.25 0.49 0.88 1.22 1.22 1.04 0.98 0.98 0.90 0.81 0.72 0.62 0.55 0.54 0.56 0.60 0.60 0.58 0.55 0.51 0.48 0.41 0.36 0.32 0.32 0.34 0.35 0.35 0.35 0.34 0.33 0.35", "r²SCAN, half a hole": "0.00 0.00 0.00 0.00 0.00 0.00 0.01 0.04 0.11 0.22 0.39 0.63 0.90 1.04 1.11 1.22 1.22 1.14 1.01 0.90 0.79 0.72 0.70 0.73 0.76 0.78 0.73 0.69 0.70 0.66 0.56 0.46 0.40 0.39 0.41 0.42 0.41 0.39 0.36 0.37 0.39", "LAK, whole hole": "0.00 0.00 0.00 0.00 0.00 0.00 0.01 0.06 0.14 0.28 0.56 0.95 1.16 1.07 0.96 0.98 0.97 0.87 0.78 0.70 0.60 0.53 0.51 0.53 0.56 0.54 0.54 0.52 0.50 0.48 0.42 0.36 0.33 0.33 0.34 0.34 0.34 0.35 0.34 0.33 0.34"}, "peaks_in_eV_(and_Mb)": {"r²SCAN, whole hole": "534.2 (1.26), 540.2 (0.60)", "r²SCAN, half a hole": "535.7 (1.24), 540.4 (0.78), 545.4 (0.42)", "LAK, whole hole": "534.0 (1.16), 535.7 (0.99), 540.0 (0.56)"}, "edge_eV": {"r²SCAN, whole hole": 532.51, "r²SCAN, half a hole": 532.6, "LAK, whole hole": 532.43}, "mean_energy_eV": {"r²SCAN, whole hole": 538.58, "r²SCAN, half a hole": 539.0, "LAK, whole hole": 538.57}}, "absorption_with_the_defect": {"cross-section_in_Mb_at_every_0.5_eV_from_528_eV": {"r²SCAN, whole hole": "0.00 0.00 0.00 0.00 0.00 0.00 0.00 0.02 0.09 0.16 0.25 0.59 1.00 1.21 1.17 1.02 0.89 0.88 0.98 1.01 1.00 0.90 0.73 0.67 0.59 0.46 0.37 0.36 0.37 0.36 0.35 0.37 0.38 0.39 0.39 0.36 0.32 0.30 0.29 0.29 0.30", "r²SCAN, half a hole": "0.00 0.00 0.00 0.00 0.00 0.00 0.00 0.03 0.09 0.16 0.27 0.43 0.65 0.92 1.07 1.07 1.02 1.04 1.13 1.17 1.16 1.11 1.09 1.08 0.88 0.64 0.53 0.51 0.49 0.46 0.46 0.47 0.47 0.49 0.46 0.40 0.37 0.34 0.33 0.34 0.34", "LAK, whole hole": "0.00 0.00 0.00 0.00 0.00 0.00 0.00 0.03 0.11 0.16 0.30 0.70 1.05 1.15 1.07 0.96 0.87 0.87 0.93 0.93 0.94 0.85 0.69 0.64 0.57 0.44 0.36 0.35 0.37 0.36 0.36 0.38 0.39 0.39 0.37 0.33 0.29 0.28 0.28 0.28 0.29"}, "peaks_in_eV_(and_Mb)": {"r²SCAN, whole hole": "534.6 (1.23), 537.8 (1.01), 544.8 (0.39)", "r²SCAN, half a hole": "535.2 (1.08), 537.5 (1.17)", "LAK, whole hole": "534.4 (1.15), 537.9 (0.94), 544.4 (0.39)"}, "edge_eV": {"r²SCAN, whole hole": 533.0, "r²SCAN, half a hole": 532.93, "LAK, whole hole": 532.91}, "mean_energy_eV": {"r²SCAN, whole hole": 538.62, "r²SCAN, half a hole": 539.08, "LAK, whole hole": 538.56}}, "change_from_the_perfect_film_eV": {"edge": {"r²SCAN, whole hole": 0.5, "r²SCAN, half a hole": 0.33, "LAK, whole hole": 0.48}, "mean energy": {"r²SCAN, whole hole": 0.04, "r²SCAN, half a hole": 0.08, "LAK, whole hole": -0.01}}, "run_times": ["r²SCAN ground state, with core levels and field gradients, in VASP, 2 runs (161 to 162 atoms): 531 to 645 s each on 16 vCPUs (AMD EPYC, Intel Xeon).", "r²SCAN single point with a core hole, and its absorption at that density, in VASP, 2 runs (161 to 162 atoms): 1,980 to 2,276 s each on 16 vCPUs (AMD EPYC, Intel Xeon).", "r²SCAN single point with half a core hole, and its absorption at that density, in VASP, 2 runs (161 to 162 atoms): 1,884 to 2,141 s each on 16 vCPUs (AMD EPYC).", "LAK single point with a core hole, and its absorption at that density, in VASP, 2 runs (161 to 162 atoms): 1,826 to 2,740 s each on 16 vCPUs (AMD EPYC, Intel Xeon).", "LAK ground state, with core levels and field gradients, in VASP, 2 runs (161 to 162 atoms): 380 to 815 s each on 16 vCPUs (AMD EPYC)."]}